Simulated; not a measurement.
{"formula": "NiAuIn2", "space_group": "Imm2", "property": "relaxed structure and formation energy", "method": {"name": "r²SCAN", "program": "dft", "known_error": "On alloys and other crystals with few anions or none in our tests, it missed measured formation enthalpies by 0.05 eV per atom and volumes by 1.5% on average. Its competing phases and elements may have used any of our builds. Put on one zero, their energies agreed within 0.13 meV per atom in nine of ten, but about one magnetic run in fifty ended in another state."}, "notes": ["A learned potential took the relaxation's first steps, and DFT finished it. No distortion of lower symmetry was looked for, except any that an order of spins or orbitals brings, so the crystal may be unstable against one.", "The values with spin–orbit coupling rest on a further run, with no atom moved. All the others leave it out.", "The hull is built from a list of measured and predicted phases of these elements, in the same method. Most of those were relaxed by a learned potential and then loosely by DFT, which in a few left the potential's cell as it was.", "In our tests the cohesive energies of 22 transition metals missed by 0.4 eV per atom on average, and a compound carries its elements' errors in proportion.", "The states at the Fermi level are averaged over about 0.1 eV.", "A label such as In1 counts that element's sites, in the structure's order.", "The formation energy is relative to ferromagnetic fcc Ni, fcc Au and tetragonal In.", "Our list of phases has no other structure of this formula, so none was compared."], "values": {"formation_energy_eV_per_atom": -0.163, "energy_above_hull_meV_per_atom": 88, "cohesive_energy_eV_per_atom": 3.38, "band_gap_eV": 0.0, "states_at_fermi_level_per_eV_per_atom": 0.42, "unenhanced_sommerfeld_coefficient_mJ_per_K2_per_mol_of_atoms": 1.0, "density_g_per_cm3": 10.8, "volume_Å3_per_atom": 18.66, "magnetic_order": "none", "formation_energy_with_spin_orbit_eV_per_atom": -0.169, "band_gap_with_spin_orbit_eV": 0.0, "states_at_fermi_level_with_spin_orbit_per_eV_per_atom": 0.43, "dimensions_of_bonding": 3, "is_polar": true, "nearest_neighbours_Å": {"Ni–In": 2.61, "Ni–Au": 2.74}, "neighbours": {"Ni": "6 In (4 at 2.61 and 2 at 2.67 Å), 2 Au at 2.74 Å and 2 Ni at 2.94 Å", "Au": "2 Ni at 2.74 Å, 6 In (4 at 2.94 and 2 at 2.96 Å) and 2 Au at 2.94 Å", "In1": "4 Ni at 2.61 Å, 4 In (2 at 2.94 and 2 at 3.29 Å) and 2 Au at 2.96 Å", "In2": "2 Ni at 2.67 Å (67° apart), 4 Au at 2.94 Å and 4 In (2 at 2.94 and 2 at 3.29 Å)"}, "lowest_mixture_of_other_formulas": [{"formula": "AuIn", "space_group": "Cmcm", "share_of_atoms": 0.5, "formation_energy_eV_per_atom": -0.28, "structure_is_from": "our own calculations"}, {"formula": "NiIn", "space_group": "P6/mmm", "share_of_atoms": 0.5, "formation_energy_eV_per_atom": -0.222, "structure_is_from": "the Materials Project"}], "energy_above_that_mixture_meV_per_atom": 88}, "structure": {"cell": {"a": 2.942, "b": 4.282, "c": 11.853}, "sites": [["Ni", "2a", 0, 0, 0], ["Au", "2b", 0, 0.5, 0.3045], ["In", "2a", 0, 0, 0.4773], ["In", "2b", 0, 0.5, 0.6881]], "relaxed_in": "r²SCAN", "before_relaxation": {"source": "a calculated one from the Alexandria database", "space_group": "Imm2", "cell": {"a": 3.013, "b": 4.357, "c": 11.756}, "sites": [["Ni", "2a", 0, 0, 0], ["Au", "2b", 0, 0.5, 0.303], ["In", "2a", 0, 0, 0.4789], ["In", "2b", 0, 0.5, 0.6906]]}}, "notes_on_the_results": {"notes": ["No lower state came from starting with parallel or opposed spins."]}, "run_times": {"relaxation_and_ground_state": ["The learned potential PET-OMat, first guess at the structure, which DFT may not use (4 atoms): 8 s on 4 vCPUs (Intel Xeon).", "r²SCAN single point, 10 runs: from 5 s (4 atoms, 384 k-points, light settings) to 27 s (8 atoms, 240 k-points, spin-polarised, light settings) on 4 vCPUs, summing to 2.3 min.", "r²SCAN relaxation (4 atoms, 480 k-points, 6 steps): 12 s on 4 vCPUs (AMD EPYC).", "r²SCAN relaxation (4 atoms, 3,072 k-points, 5 steps): 34 s on 16 vCPUs (Intel Xeon).", "r²SCAN single point with band energies (4 atoms, 800 k-points, bands at 485 k-points): 27 s on 4 vCPUs (Intel Xeon).", "r²SCAN single point with density of states (4 atoms, 1,875 k-points): 22 s on 4 vCPUs (AMD EPYC).", "r²SCAN+SOC single point with density of states (4 atoms, 1,875 k-points): 27 s on 16 vCPUs (AMD EPYC).", "Together these used 30 vCPU-minutes."]}}